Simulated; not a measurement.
{"formula": "CuZnCr4Se8", "space_group": "F-43m", "property": "band gap", "method": {"name": "HSE06, without phonons or spin–orbit coupling", "program": "dft", "known_error": "In our tests HSE06 left no gap in two magnets that are measured to have one of about 1 eV or more."}, "notes": ["The calculation keeps the crystal's symmetry, so it could miss a gap that needs orbitals or charges to order, or atoms to pair.", "The remaining notes are on the crystal's structure and ground state.", "Without a U, r²SCAN can turn an insulating sulfide or selenide with moments into a metal, as r²SCAN did GaV₄S₈ in our tests, though most such metals had no gap in HSE06 either.", "r²SCAN can give a metal moments that are too large, or that the real one lacks, and can choose the wrong order."], "values": {"band_gap_eV": 0.0}, "structure": {"cell": {"a": 10.459}, "sites": [["Cu", "4a", 0, 0, 0], ["Zn", "4c", 0.25, 0.25, 0.25], ["Cr", "16e", 0.6265, 0.6265, 0.6265], ["Se", "16e", 0.3843, 0.3843, 0.3843], ["Se", "16e", 0.8677, 0.8677, 0.8677]], "relaxed_in": "r²SCAN", "starting_structure": "a calculated one from the Materials Project"}, "ground_state": {"method": "r²SCAN", "program": "dft", "energy_above_hull_meV_per_atom": 5, "band_gap_eV": 0.0, "magnetic_order": "ferromagnetic"}, "notes_on_the_results": {"notes": ["It isn't counted as a half-metal in HSE06: the minority spin has a gap of 1.33 eV, but the Fermi level lies at or beyond its lower edge.", "The remaining notes are on the crystal's structure and ground state.", "The ground state's Fermi level lies about 0.3 eV below a gap of about 0.6 eV, with 1 hole between them for every 14 atoms."]}, "run_times": {"this_property": ["HSE06 single point with band energies (14 atoms, 4×4×4 k-mesh, bands at 2 k-points, spin-polarised): 3.1 min on 16 vCPUs (AMD EPYC).", "HSE06 single point with band energies (14 atoms, 4×4×4 k-mesh, bands at 2 k-points, spin-polarised): 2.7 min on 32 vCPUs (AMD EPYC).", "PBEsol+U single point, 6 runs (14 atoms, 2×2×2 k-mesh, spin-polarised): 8 to 14 s each on 4 vCPUs (AMD EPYC), summing to 69 s.", "PBEsol+U search for the lowest filling of the orbitals (14 atoms, 2×2×2 k-mesh, spin-polarised, light settings): 9 s on 4 vCPUs (AMD EPYC).", "Together these used 2.3 vCPU-hours."]}}